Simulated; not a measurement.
{"material": "amorphous SiO₂/largely crystalline HfO₂ with an oxide layer of 50% Mg and 50% W, at 3.6×10¹⁴ cations/cm²", "family": "thinner and thicker dipole layers between amorphous silica and largely crystalline hafnia", "design": {"dopant": "Mg", "codopant": "W", "share": 50, "cations": 4}, "added_cations_1e14_per_cm2": {"Mg": 1.81, "W": 1.81}, "method": "Learned potentials made this structure. NEP89 quenched the two films, and PET-MAD relaxed them, and then, with every mass set to 25 u, melted the middle of the stack at 5000 K, held it at 3200 K for 4.5 ps, cooled it to 1400 K in 9 ps and then to 100 K, and relaxed it. r²SCAN at 500 eV (PAW, Γ point, dipole correction) then relaxed it for up to 12 steps, towards 0.12 eV/Å. Atoms tagged 0 stayed where the potentials put them, and those tagged 2 moved as one body. The undoped stacks' and crystalline oxides' values were calculated beforehand in the DFT code, with the same PAW files. A threshold shift is the vacuum step of a blank, which is the same stack with a layer of HfO₂, less this stack's. The blank's layer has as many cations as this one. What HSE06 adds to the blank is taken from a blank with eight. No cell was tested for whether bonds still join the silica to the hafnia.", "check_against_measurements": "At this dose the method failed its check. With La, Al and Y, mean shifts from the blank were 0.165 V off, where predicting no shift gives 0.166, though the three came out in the measured order. From the stack with no layer, which wasn't the check's zero, they were 0.05 V off. The measured values were interpolated or scaled from other doses, and the other elements and quantities are unchecked at this one. Measured with Mg alone, in other stacks: −0.2 V (Ritzenthaler et al., ICICDT 2015) and −0.5 V (Sato et al., VLSI Symposium 2008), both at unknown doses. No measured shift was compared for W.", "limits": "There is no silicon channel, gate metal or fixed charge, and the layer was put at the interface by hand. The potentials have no explicit long-range electrostatics. PET-MAD's energies favour large dipoles more than r²SCAN's do, so it probably exaggerates differences between layers. The slab's free faces can set its gap. The melt's height is fixed by an assumed volume for each oxide, which the added thickness mostly repeats.", "note": "This is one small glass. Its step scatters from glass to glass by 0.6 to 1.2 V, depending on the layer, so only the mean of many is a prediction. A state's shares are as the DFT code divides it among the atoms, and another division would give other shares.", "zero_of_the_shifts": "The blank only adds HfO₂ to HfO₂, which should shift nothing, yet its vacuum step lies 0.21 ± 0.05 V from that of the stack with no layer, for an unknown cause. So the zero of these shifts is unsure by about that much, and those from the blank were mostly more negative than the measured ones.", "threshold_shift_of_all_cells_V": {"mean": -0.209, "standard_error": 0.069, "cells": 128, "mean_from_the_stack_with_no_layer": 0.004}, "r2SCAN": {"vacuum_step_hafnia_less_silica_eV": -0.934, "slab_gap_eV": 2.288, "highest_filled_state_shares": {"Si": 0.0, "O": 0.96, "Hf": 0.04, "W": 0.0, "Mg": 0.0}, "lowest_empty_state_shares": {"Si": 0.01, "O": 0.38, "Hf": 0.03, "W": 0.58, "Mg": 0.0}, "threshold_shift_V": -1.473, "largest_force_left_eV_per_angstrom": 0.063, "dopants": {"Mg": {"effective_coordination_number": 3.63, "oxygen_bond_angstrom": 1.971, "share_of_its_oxygens_on_Si": 0.62, "share_of_its_oxygens_on_Hf": 0.38}, "W": {"effective_coordination_number": 4.29, "oxygen_bond_angstrom": 1.818, "share_of_its_oxygens_on_Si": 0.11, "share_of_its_oxygens_on_Hf": 0.67}}, "Si_O_Si_bridges": 42, "oxygens_on_one_Si": 12, "O_O_bonds": 0}, "structure_from_the_learned_potentials": {"cell_angstrom": [10.5, 10.5, 28.0], "elements": "Si O O O O O Si O O O O O Si Si O Si O O O Si O O O Si O Si Si Si O O Si Si O Si Si Si O O O Si Si O Si O O Si O O O O O Si O Si O O O O Si O Si O Si O O O O O O O O O O O O O O O Hf Hf O O O O O Hf Hf Hf Hf O O O O O O O Hf O Hf Hf O Hf O Hf Hf O O O O O Hf O O O O O O Hf O O O Hf O O Hf Hf O Hf O O Hf O Hf Hf O Hf O O O O O O Hf Hf O O W O W Mg O O O O Mg O", "tags": "110111110011111110000100100001110110001000001000001010101010001011100111111222121221212111212211212222212221112112122112121111122212212211122211111111111111", "positions_angstrom": [[8.608, 2.385, 13.927], [1.026, 4.649, 12.48], [5.498, 1.942, 7.786], [5.377, 7.698, 11.737], [1.129, 8.601, 15.024], [3.594, 8.012, 9.855], [2.56, 6.851, 9.4], [5.402, 3.914, 14.596], [8.62, 5.064, 6.686], [3.021, 6.167, 7.992], [4.307, 1.1, 12.671], [6.766, 4.767, 11.862], [4.992, 8.55, 10.433], [6.968, 3.09, 11.594], [2.406, 6.934, 12.958], [4.942, 0.467, 16.809], [5.99, 9.608, 13.467], [2.45, 4.68, 5.783], [6.457, 4.384, 8.015], [3.416, 8.642, 6.247], [3.221, 0.674, 7.426], [8.071, 5.818, 9.356], [1.993, 8.897, 7.043], [6.089, 3.212, 6.964], [7.39, 7.315, 13.387], [8.752, 9.887, 7.308], [2.376, 6.126, 6.477], [6.188, 8.374, 7.798], [5.011, 3.895, 5.96], [3.643, 1.59, 9.906], [2.348, 5.55, 12.164], [4.679, 1.143, 11.083], [9.232, 0.253, 6.008], [8.116, 5.047, 10.76], [10.054, 5.094, 12.966], [0.744, 7.982, 7.57], [3.233, 3.182, 7.778], [9.786, 8.64, 7.48], [1.108, 7.54, 9.108], [7.53, 5.58, 7.802], [8.826, 3.444, 6.587], [0.48, 1.343, 7.626], [0.002, 1.269, 6.066], [3.533, 9.895, 5.217], [2.501, 5.733, 10.573], [3.462, 3.5, 6.179], [7.404, 2.807, 6.116], [4.726, 8.61, 7.18], [8.807, 0.345, 8.627], [3.287, 2.171, 5.272], [5.004, 7.108, 14.223], [3.953, 1.818, 8.327], [9.106, 9.31, 14.471], [2.821, 0.724, 5.82], [3.525, 4.544, 12.796], [9.991, 2.781, 5.659], [5.813, 2.276, 10.863], [9.069, 2.975, 8.129], [5.935, 8.012, 13.218], [6.768, 6.92, 7.38], [9.789, 1.638, 8.686], [0.836, 6.633, 6.639], [4.698, 0.037, 13.87], [7.237, 9.408, 7.134], [5.012, 10.119, 10.743], [10.415, 1.781, 10.126], [9.226, 3.871, 13.585], [3.229, 7.18, 5.566], [1.272, 0.677, 5.305], [9.27, 5.697, 11.669], [8.214, 3.418, 10.598], [6.193, 8.381, 9.389], [0.809, 5.964, 18.227], [7.324, 2.271, 12.91], [8.991, 2.353, 19.006], [10.113, 5.558, 22.734], [2.056, 5.564, 22.773], [7.624, 3.815, 20.965], [2.459, 5.396, 17.289], [0.908, 0.308, 22.354], [3.526, 9.486, 14.19], [10.15, 3.807, 20.777], [2.057, 9.057, 22.774], [6.732, 3.741, 18.424], [4.857, 5.57, 22.715], [7.585, 9.101, 17.662], [3.488, 9.062, 21.239], [7.778, 2.246, 17.363], [8.79, 7.314, 14.892], [8.984, 7.759, 16.898], [4.859, 2.069, 22.717], [8.151, 0.323, 17.13], [10.15, 7.309, 20.777], [4.898, 7.314, 20.757], [8.811, 4.109, 17.077], [1.001, 1.42, 18.157], [8.741, 5.565, 21.261], [0.775, 0.824, 15.512], [8.74, 2.065, 21.261], [0.908, 7.31, 22.356], [7.626, 7.317, 20.966], [6.148, 0.318, 22.349], [4.857, 9.067, 22.713], [1.957, 2.078, 16.608], [0.909, 3.809, 22.356], [2.37, 0.31, 20.956], [4.897, 3.813, 20.761], [3.605, 8.999, 19.145], [5.573, 9.52, 17.205], [3.303, 0.474, 17.075], [6.15, 3.816, 22.348], [8.862, 5.678, 19.089], [3.234, 7.283, 16.834], [7.297, 5.567, 22.778], [3.465, 2.126, 19.152], [2.372, 3.813, 20.959], [10.113, 9.066, 22.733], [7.295, 5.524, 17.576], [5.237, 5.457, 17.475], [2.059, 2.059, 22.773], [5.669, 1.731, 17.547], [6.15, 7.317, 22.346], [3.473, 5.505, 19.061], [5.082, 0.828, 15.217], [4.607, 7.349, 18.47], [4.776, 3.55, 18.528], [8.041, 2.3, 15.383], [3.489, 2.062, 21.242], [7.3, 2.069, 22.783], [7.622, 0.319, 20.967], [10.085, 4.001, 18.567], [7.297, 9.068, 22.779], [3.488, 5.564, 21.241], [2.19, 0.018, 18.817], [2.369, 7.312, 20.954], [8.74, 9.068, 21.26], [0.996, 9.009, 18.466], [7.464, 5.967, 15.592], [2.716, 5.454, 15.157], [4.896, 0.315, 20.76], [10.117, 2.059, 22.73], [10.148, 0.306, 20.774], [10.221, 7.59, 18.698], [3.021, 7.654, 14.73], [1.07, 3.816, 17.086], [2.702, 2.472, 14.542], [3.647, 3.966, 14.562], [10.176, 6.238, 14.094], [0.266, 10.049, 14.36], [0.188, 1.178, 11.797], [3.558, 3.566, 16.706], [6.587, 7.375, 18.312], [9.708, 1.296, 13.456], [0.975, 10.152, 12.739], [6.438, 5.488, 13.965], [8.743, 8.939, 19.206]]}, "structure_after_r2SCAN": {"cell_angstrom": [10.5, 10.5, 28.0], "elements": "Si O O O O O Si O O O O O Si Si O Si O O O Si O O O Si O Si Si Si O O Si Si O Si Si Si O O O Si Si O Si O O Si O O O O O Si O Si O O O O Si O Si O Si O O O O O O O O O O O O O O O Hf Hf O O O O O Hf Hf Hf Hf O O O O O O O Hf O Hf Hf O Hf O Hf Hf O O O O O Hf O O O O O O Hf O O O Hf O O Hf Hf O Hf O O Hf O Hf Hf O Hf O O O O O O Hf Hf O O W O W Mg O O O O Mg O", "tags": "110111110011111110000100100001110110001000001000001010101010001011100111111222121221212111212211212222212221112112122112121111122212212211122211111111111111", "positions_angstrom": [[8.66, 2.521, 13.94], [1.114, 4.859, 12.501], [5.498, 1.942, 7.786], [5.346, 7.858, 11.77], [1.087, 8.723, 15.095], [3.616, 8.134, 9.797], [2.605, 6.926, 9.388], [5.466, 4.138, 14.658], [8.62, 5.064, 6.686], [3.021, 6.167, 7.992], [4.235, 1.191, 12.638], [6.808, 4.888, 11.856], [5.006, 8.657, 10.421], [6.978, 3.2, 11.638], [2.429, 7.174, 12.983], [5.003, 0.764, 16.783], [5.956, 9.8, 13.479], [2.45, 4.68, 5.783], [6.457, 4.384, 8.015], [3.416, 8.642, 6.247], [3.221, 0.674, 7.426], [8.092, 5.832, 9.337], [1.993, 8.897, 7.043], [6.089, 3.212, 6.964], [7.396, 7.525, 13.401], [8.752, 9.887, 7.308], [2.376, 6.126, 6.477], [6.188, 8.374, 7.798], [5.011, 3.895, 5.96], [3.649, 1.646, 9.905], [2.431, 5.772, 12.216], [4.689, 1.234, 11.082], [9.232, 0.253, 6.008], [8.159, 5.105, 10.763], [10.116, 5.226, 12.95], [0.744, 7.982, 7.57], [3.233, 3.182, 7.778], [9.786, 8.64, 7.48], [1.128, 7.564, 9.108], [7.53, 5.58, 7.802], [8.826, 3.444, 6.587], [0.48, 1.343, 7.626], [0.002, 1.269, 6.066], [3.533, 9.895, 5.217], [2.619, 5.88, 10.618], [3.462, 3.5, 6.179], [7.404, 2.807, 6.116], [4.726, 8.61, 7.18], [8.807, 0.345, 8.627], [3.287, 2.171, 5.272], [5.01, 7.331, 14.27], [3.953, 1.818, 8.327], [9.084, 9.51, 14.555], [2.821, 0.724, 5.82], [3.624, 4.828, 12.884], [9.991, 2.781, 5.659], [5.81, 2.389, 10.919], [9.069, 2.975, 8.129], [5.931, 8.206, 13.237], [6.768, 6.92, 7.38], [9.789, 1.638, 8.686], [0.836, 6.633, 6.639], [4.676, 0.233, 13.899], [7.237, 9.408, 7.134], [5.093, 10.236, 10.695], [10.41, 1.793, 10.122], [9.34, 3.958, 13.538], [3.229, 7.18, 5.566], [1.272, 0.677, 5.305], [9.325, 5.778, 11.632], [8.236, 3.472, 10.638], [6.207, 8.402, 9.39], [0.86, 6.228, 18.279], [7.323, 2.432, 12.987], [9.062, 2.65, 19.033], [10.184, 5.855, 22.755], [2.127, 5.861, 22.794], [7.695, 4.113, 20.986], [2.496, 5.657, 17.336], [0.979, 0.605, 22.375], [3.502, 9.718, 14.308], [10.221, 4.104, 20.798], [2.128, 9.354, 22.794], [6.802, 4.019, 18.478], [4.928, 5.867, 22.736], [7.657, 9.355, 17.643], [3.559, 9.359, 21.26], [7.848, 2.517, 17.404], [8.82, 7.496, 14.903], [9.033, 7.96, 16.912], [4.93, 2.366, 22.738], [8.232, 0.602, 17.248], [10.221, 7.607, 20.798], [4.97, 7.611, 20.778], [8.862, 4.394, 17.094], [1.024, 1.595, 18.09], [8.812, 5.862, 21.282], [0.859, 1.012, 15.454], [8.811, 2.362, 21.282], [0.979, 7.607, 22.377], [7.697, 7.614, 20.987], [6.22, 0.615, 22.37], [4.929, 9.364, 22.734], [1.977, 2.314, 16.596], [0.98, 4.106, 22.377], [2.441, 0.607, 20.976], [4.969, 4.11, 20.782], [3.696, 9.301, 19.152], [5.654, 9.826, 17.156], [3.373, 0.78, 17.086], [6.221, 4.114, 22.369], [8.903, 5.969, 19.116], [3.272, 7.533, 16.87], [7.369, 5.864, 22.799], [3.504, 2.415, 19.166], [2.443, 4.11, 20.98], [10.184, 9.363, 22.754], [7.34, 5.799, 17.607], [5.294, 5.707, 17.497], [2.13, 2.356, 22.794], [5.725, 2.035, 17.515], [6.221, 7.614, 22.366], [3.529, 5.791, 19.085], [5.108, 1.105, 15.181], [4.648, 7.627, 18.509], [4.845, 3.826, 18.55], [8.183, 2.499, 15.429], [3.56, 2.359, 21.262], [7.371, 2.366, 22.804], [7.693, 0.616, 20.988], [10.128, 4.312, 18.592], [7.368, 9.366, 22.8], [3.559, 5.862, 21.262], [2.269, 0.305, 18.849], [2.44, 7.61, 20.975], [8.811, 9.365, 21.281], [1.076, 9.269, 18.538], [7.483, 6.189, 15.605], [2.716, 5.696, 15.203], [4.968, 0.612, 20.781], [10.188, 2.356, 22.751], [10.219, 0.603, 20.795], [10.278, 7.871, 18.722], [3.022, 7.865, 14.779], [1.125, 4.055, 17.149], [2.741, 2.735, 14.55], [3.707, 4.214, 14.654], [10.148, 6.385, 14.067], [0.271, 10.19, 14.397], [0.159, 1.178, 11.794], [3.597, 3.832, 16.723], [6.616, 7.659, 18.315], [9.692, 1.376, 13.447], [0.947, 10.183, 12.758], [6.463, 5.699, 13.982], [8.777, 9.192, 19.212]]}, "run_times": ["melt and quench of 2 cells with the learned potential PET-MAD, 64 runs (156 atoms): 2,168 to 6,032 s each on 4 vCPUs (AMD EPYC, Intel Xeon).", "r²SCAN relaxation, 128 runs (156 atoms): 76 to 901 s each on 16 vCPUs (AMD EPYC, Intel Xeon).", "HSE06 single point, 4 runs (156 atoms): 387 to 695 s each on 16 vCPUs (AMD EPYC)."]}